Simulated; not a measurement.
{"material": "amorphous SiO₂/largely crystalline HfO₂ with an oxide layer of 75% Ba and 25% Tb", "family": "dipole layers between amorphous silica and largely crystalline hafnia", "design": {"dopant": "Tb", "codopant": "Ba", "share": 75}, "added_cations_1e14_per_cm2": {"Ba": 5.44, "Tb": 1.81}, "method": "Learned potentials made this structure. NEP89 quenched the two films, and PET-MAD relaxed them, and then, with every mass set to 25 u, melted the middle of the stack at 5000 K, held it at 3200 K for 4.5 ps, cooled it to 1400 K in 9 ps and then to 100 K, and relaxed it. r²SCAN in our DFT code at 500 eV (PAW, Γ point, dipole correction) then relaxed it for up to 12 steps, towards 0.12 eV/Å. Atoms tagged 0 stayed where the potentials put them, and those tagged 2 moved as one body. The undoped stacks' and crystalline oxides' values were calculated beforehand in our DFT code, with the same PAW files. A threshold shift is the vacuum step of a blank, which is the same stack with a layer of HfO₂, less this stack's. The learned potential is poor for open 4f shells, so it melted Y in place of Tb, and only the DFT relaxation tells the two apart. There Tb is trivalent, with its 4f electrons held in the core, so their levels are left out of the gap.", "check_against_measurements": "This method missed its check: for six elements, differences between mean shifts were 0.32 V off, where 0.25 was allowed and predicting no change gives 0.44. That supports a large change's direction, and not its size. The other quantities are unchecked. No measured shift was compared for Ba. No measured shift was compared for Tb.", "limits": "There is no silicon channel, gate metal or fixed charge, and the layer was put at the interface by hand. The potentials have no explicit long-range electrostatics. PET-MAD's energies favour large dipoles more than r²SCAN's do, so it probably exaggerates differences between layers. The slab's free faces can set its gap. The melt's height is fixed by an assumed volume for each oxide, which the added thickness mostly repeats.", "note": "This is one small glass. Its step scatters from glass to glass by 0.6 to 1.2 V, depending on the layer, so only the mean of many is a prediction. A state's shares are as our DFT code divides it among the atoms, and another division would give other shares.", "caution": "Some of these results are doubtful; see the notes after them.", "zero_of_the_shifts": "The blank only adds HfO₂ to HfO₂, which should shift nothing, yet its vacuum step lies 0.26 ± 0.05 V from that of the stack with no layer, for an unknown cause. So the zero of these shifts is unsure by about that much, and those from the blank were mostly more negative than the measured ones.", "threshold_shift_of_all_cells_V": {"mean": -1.059, "standard_error": 0.084, "cells": 127, "mean_from_the_stack_with_no_layer": -0.798}, "r2SCAN": {"vacuum_step_hafnia_less_silica_eV": -0.823, "slab_gap_eV": 3.694, "highest_filled_state_shares": {"O": 0.88, "Si": 0.0, "Hf": 0.01, "Ba": 0.1, "Tb": 0.01}, "lowest_empty_state_shares": {"O": 0.4, "Si": 0.0, "Hf": 0.6, "Ba": 0.0, "Tb": 0.0}, "threshold_shift_V": -0.726, "largest_force_left_eV_per_angstrom": 0.133, "dopants": {"Ba": {"effective_coordination_number": 5.48, "oxygen_bond_angstrom": 2.701, "share_of_its_oxygens_on_Si": 0.41, "share_of_its_oxygens_on_Hf": 0.64}, "Tb": {"effective_coordination_number": 5.65, "oxygen_bond_angstrom": 2.295, "share_of_its_oxygens_on_Si": 0.15, "share_of_its_oxygens_on_Hf": 0.85}}, "Si_O_Si_bridges": 44, "oxygens_on_one_Si": 8, "O_O_bonds": 0}, "structure_from_the_learned_potentials": {"cell_angstrom": [10.5, 10.5, 30.0], "elements": "O O Si O O O O O O O Si O O O Si Si O O Si Si O O Si Si O O Si O Si Si O Si Si Si Si Si O Si Si O Si O Si O O O O O Si O O O O O O Si O O O O O O O Si O O Si O O O O O Hf O O Hf O O O O O Hf Hf Hf O Hf O O O O Hf O O O Hf O O Hf Hf O O O O O O O Hf O O O Hf Hf Hf O O O O O O O O Hf O O O Hf Hf Hf O Hf O Hf O O Hf O O O O Hf Hf Hf O O Ba Ba Ba O Ba O Tb O O O O Ba Tb O Ba O O", "tags": "01011101001011010000100101111100011100000000010100001111011111011111100021121221221111222221221111221121121221112112212122112112122221121122122111111111111111111", "positions_angstrom": [[8.918, 8.432, 8.53], [3.429, 0.1, 12.5], [9.775, 1.052, 7.297], [7.965, 10.241, 10.32], [9.826, 8.315, 10.948], [5.625, 0.788, 11.242], [4.837, 8.443, 8.128], [10.357, 9.799, 13.051], [6.283, 1.078, 8.744], [0.777, 1.049, 6.709], [6.341, 8.043, 12.211], [5.702, 6.305, 5.7], [0.937, 10.301, 10.642], [4.928, 6.467, 10.101], [7.134, 6.383, 6.572], [10.357, 9.012, 17.233], [3.78, 4.45, 5.445], [2.109, 9.531, 5.584], [1.842, 8.138, 6.426], [5.511, 2.351, 8.098], [7.039, 8.804, 13.411], [2.535, 3.349, 7.399], [4.111, 5.93, 6.096], [8.063, 3.826, 10.606], [6.579, 3.515, 7.876], [10.442, 9.952, 18.66], [0.571, 1.218, 10.034], [4.063, 4.96, 12.016], [0.471, 9.188, 11.724], [8.491, 8.698, 10.095], [4.159, 5.885, 7.72], [8.142, 3.76, 7.598], [2.794, 3.078, 8.968], [4.53, 1.325, 12.341], [2.825, 3.952, 11.598], [10.445, 3.34, 12.342], [8.94, 2.442, 6.997], [2.239, 0.499, 6.282], [9.228, 8.556, 6.94], [8.087, 7.658, 6.17], [5.133, 6.892, 8.563], [8.111, 5.044, 6.573], [3.501, 2.99, 6.134], [4.367, 2.756, 9.167], [4.866, 2.257, 6.624], [0.108, 2.178, 11.221], [2.849, 6.98, 5.777], [6.614, 4.546, 10.859], [3.508, 9.333, 8.458], [3.264, 0.193, 7.564], [6.653, 6.576, 8.114], [2.259, 8.384, 7.995], [7.213, 7.931, 10.791], [1.409, 4.157, 12.382], [5.302, 1.695, 13.67], [3.404, 9.241, 11.598], [0.204, 7.961, 6.482], [2.486, 4.248, 10.033], [7.715, 2.243, 10.75], [6.076, 6.433, 12.562], [4.765, 8.468, 11.976], [3.486, 2.5, 11.848], [8.663, 4.085, 9.109], [6.893, 0.941, 10.247], [3.492, 9.618, 10.025], [9.18, 4.224, 11.726], [5.452, 5.558, 11.336], [1.888, 1.82, 9.356], [10.104, 2.704, 13.767], [9.102, 10.183, 6.688], [2.8, 1.732, 5.352], [9.939, 0.973, 8.916], [10.357, 8.028, 24.222], [4.997, 10.44, 20.968], [8.6, 2.668, 20.812], [6.856, 2.78, 24.224], [1.608, 4.749, 20.882], [1.609, 4.073, 24.596], [3.356, 1.305, 22.834], [6.788, 7.59, 18.752], [10.355, 9.279, 22.638], [3.356, 2.778, 24.222], [6.885, 3.661, 17.209], [10.407, 9.033, 20.592], [5.153, 2.132, 17.478], [8.477, 6.244, 18.836], [8.607, 1.634, 24.648], [3.356, 6.556, 22.836], [6.858, 6.555, 22.836], [8.605, 9.323, 24.596], [8.607, 5.442, 23.123], [6.727, 10.389, 18.984], [10.357, 6.557, 22.832], [1.605, 1.632, 24.646], [1.652, 1.042, 18.873], [6.686, 5.009, 18.978], [3.479, 10.317, 18.751], [10.196, 3.887, 20.532], [3.357, 8.029, 24.223], [5.106, 1.632, 24.648], [1.616, 10.47, 20.877], [4.589, 7.686, 16.184], [10.356, 1.306, 22.836], [6.89, 2.491, 19.052], [3.706, 0.028, 15.762], [5.107, 6.882, 24.648], [5.159, 6.495, 19.378], [6.856, 9.278, 22.64], [10.356, 4.03, 22.642], [5.739, 4.006, 15.655], [6.961, 9.027, 20.412], [5.134, 1.31, 19.289], [6.858, 8.028, 24.223], [3.696, 7.822, 18.792], [8.792, 7.861, 20.278], [5.102, 4.073, 24.597], [8.603, 4.075, 24.598], [3.772, 5.07, 18.889], [6.857, 1.306, 22.836], [10.043, 4.926, 18.821], [8.609, 6.882, 24.648], [5.106, 0.192, 23.123], [8.656, 10.342, 20.938], [0.183, 2.267, 19.421], [3.356, 4.029, 22.638], [3.496, 3.941, 20.508], [6.908, 3.769, 20.617], [1.605, 0.193, 23.121], [5.139, 5.251, 21.048], [5.106, 5.443, 23.124], [5.106, 9.323, 24.596], [8.605, 0.194, 23.123], [6.856, 4.028, 22.64], [5.154, 2.699, 20.806], [3.398, 9.054, 20.483], [1.604, 9.323, 24.594], [9.464, 9.703, 16.105], [9.728, 7.577, 17.716], [3.357, 9.277, 22.639], [10.357, 2.779, 24.224], [3.483, 9.069, 16.991], [1.606, 5.443, 23.124], [1.605, 6.882, 24.648], [8.036, 5.431, 16.953], [1.633, 6.318, 18.438], [8.21, 0.61, 13.986], [1.438, 0.486, 14.601], [8.366, 2.385, 16.888], [7.232, 7.742, 15.915], [3.078, 2.298, 19.46], [4.258, 2.256, 15.59], [2.648, 3.612, 15.31], [1.987, 8.482, 11.974], [1.562, 7.932, 20.445], [1.342, 1.37, 17.016], [4.024, 5.626, 14.712], [8.63, 1.235, 19.008], [1.462, 8.719, 16.836], [0.119, 3.551, 16.273], [8.536, 5.243, 20.911], [5.183, 7.926, 20.817]]}, "structure_after_r2SCAN": {"cell_angstrom": [10.5, 10.5, 30.0], "elements": "O O Si O O O O O O O Si O O O Si Si O O Si Si O O Si Si O O Si O Si Si O Si Si Si Si Si O Si Si O Si O Si O O O O O Si O O O O O O Si O O O O O O O Si O O Si O O O O O Hf O O Hf O O O O O Hf Hf Hf O Hf O O O O Hf O O O Hf O O Hf Hf O O O O O O O Hf O O O Hf Hf Hf O O O O O O O O Hf O O O Hf Hf Hf O Hf O Hf O O Hf O O O O Hf Hf Hf O O Ba Ba Ba O Ba O Tb O O O O Ba Tb O Ba O O", "tags": "01011101001011010000100101111100011100000000010100001111011111011111100021121221221111222221221111221121121221112112212122112112122221121122122111111111111111111", "positions_angstrom": [[8.918, 8.432, 8.53], [3.453, 0.116, 12.485], [9.775, 1.052, 7.297], [7.914, 10.23, 10.32], [9.844, 8.342, 10.935], [5.638, 0.917, 11.328], [4.837, 8.443, 8.128], [10.417, 9.818, 13.036], [6.283, 1.078, 8.744], [0.777, 1.049, 6.709], [6.404, 8.041, 12.198], [5.702, 6.305, 5.7], [0.968, 10.309, 10.618], [4.921, 6.473, 10.096], [7.134, 6.383, 6.572], [10.905, 8.864, 17.113], [3.78, 4.45, 5.445], [2.109, 9.531, 5.584], [1.842, 8.138, 6.426], [5.511, 2.351, 8.098], [7.167, 8.765, 13.375], [2.535, 3.349, 7.399], [4.111, 5.93, 6.096], [8.083, 3.819, 10.608], [6.579, 3.515, 7.876], [11.044, 9.837, 18.496], [0.594, 1.222, 10.008], [4.089, 4.928, 11.972], [0.503, 9.203, 11.704], [8.496, 8.707, 10.094], [4.159, 5.885, 7.72], [8.142, 3.76, 7.598], [2.794, 3.078, 8.968], [4.442, 1.437, 12.34], [2.803, 3.993, 11.54], [10.481, 3.338, 12.314], [8.94, 2.442, 6.997], [2.239, 0.499, 6.282], [9.228, 8.556, 6.94], [8.087, 7.658, 6.17], [5.133, 6.892, 8.563], [8.111, 5.044, 6.573], [3.501, 2.99, 6.134], [4.367, 2.756, 9.167], [4.866, 2.257, 6.624], [0.142, 2.224, 11.158], [2.849, 6.98, 5.777], [6.631, 4.537, 10.833], [3.508, 9.333, 8.458], [3.264, 0.193, 7.564], [6.653, 6.576, 8.114], [2.259, 8.384, 7.995], [7.241, 7.894, 10.764], [1.414, 4.213, 12.368], [4.955, 2.008, 13.716], [3.457, 9.255, 11.589], [0.204, 7.961, 6.482], [2.451, 4.288, 9.979], [7.757, 2.239, 10.734], [6.109, 6.424, 12.518], [4.827, 8.501, 11.982], [3.351, 2.486, 11.69], [8.663, 4.085, 9.109], [6.876, 0.963, 10.274], [3.531, 9.635, 10.019], [9.19, 4.222, 11.741], [5.469, 5.548, 11.303], [1.901, 1.805, 9.309], [10.225, 2.654, 13.728], [9.102, 10.183, 6.688], [2.8, 1.732, 5.352], [9.939, 0.973, 8.916], [10.924, 7.897, 24.059], [5.554, 10.31, 20.81], [9.164, 2.556, 20.637], [7.424, 2.649, 24.061], [2.177, 4.603, 20.713], [2.177, 3.943, 24.433], [3.924, 1.174, 22.672], [7.353, 7.469, 18.591], [10.923, 9.149, 22.475], [3.924, 2.648, 24.059], [7.277, 3.532, 17.053], [11.006, 8.889, 20.435], [5.64, 1.971, 17.336], [9.038, 6.114, 18.685], [9.174, 1.504, 24.486], [3.924, 6.425, 22.674], [7.425, 6.424, 22.673], [9.173, 9.192, 24.433], [9.175, 5.312, 22.96], [7.269, 10.258, 18.836], [10.925, 6.427, 22.67], [2.173, 1.502, 24.484], [2.207, 0.966, 18.708], [7.245, 4.896, 18.814], [4.016, 10.198, 18.603], [10.771, 3.783, 20.361], [3.924, 7.898, 24.06], [5.674, 1.502, 24.485], [2.171, 10.347, 20.71], [5.212, 7.681, 16.055], [10.924, 1.175, 22.673], [7.427, 2.371, 18.883], [4.089, -0.015, 15.651], [5.675, 6.752, 24.485], [5.713, 6.388, 19.212], [7.423, 9.148, 22.477], [10.923, 3.899, 22.479], [5.978, 4.029, 15.688], [7.52, 8.892, 20.257], [5.683, 1.176, 19.171], [7.426, 7.897, 24.06], [4.227, 7.677, 18.63], [9.362, 7.746, 20.1], [5.67, 3.943, 24.434], [9.171, 3.944, 24.435], [4.391, 4.906, 18.727], [7.424, 1.175, 22.673], [10.618, 4.83, 18.659], [9.177, 6.752, 24.486], [5.674, 0.062, 22.96], [9.21, 10.221, 20.768], [0.719, 2.165, 19.212], [3.924, 3.898, 22.475], [4.068, 3.827, 20.362], [7.465, 3.655, 20.452], [2.173, 0.062, 22.958], [5.712, 5.136, 20.888], [5.674, 5.312, 22.961], [5.674, 9.192, 24.434], [9.173, 0.063, 22.96], [7.424, 3.897, 22.477], [5.723, 2.577, 20.664], [3.931, 8.905, 20.318], [2.172, 9.193, 24.431], [9.996, 9.613, 16.032], [10.288, 7.425, 17.539], [3.924, 9.147, 22.476], [10.924, 2.648, 24.061], [4.032, 9.011, 16.841], [2.173, 5.313, 22.961], [2.173, 6.752, 24.485], [8.591, 5.243, 16.782], [2.279, 6.037, 18.008], [8.407, 0.684, 14.204], [1.692, 0.176, 14.614], [8.679, 2.213, 16.542], [7.805, 7.58, 15.728], [3.63, 2.168, 19.352], [4.206, 2.386, 15.842], [2.85, 4.194, 15.832], [2.032, 8.497, 11.956], [2.123, 7.79, 20.26], [2.105, 1.491, 16.845], [4.407, 5.687, 14.671], [9.163, 1.091, 18.906], [1.993, 8.618, 16.633], [0.359, 3.608, 16.147], [9.105, 5.123, 20.74], [5.736, 7.802, 20.659]]}, "notes_on_the_results": {"known_limit": "Where our DFT code holds a lanthanide's 4f shell in the core, it uses pslibrary's PAW files with an added f projector. That projector was set by agreement with VASP, so a repeat in VASP isn't wholly independent. "}, "run_times": ["melt and quench of 2 cells with the learned potential PET-MAD, 64 runs (161 atoms): 2,252 to 5,806 s each on 4 vCPUs (AMD EPYC, Intel Xeon).", "r²SCAN relaxation in our DFT code, 127 runs (161 atoms): 147 to 1,047 s each on 16 vCPUs (AMD EPYC, Intel Xeon).", "HSE06 single point in our DFT code, 4 runs (161 atoms): 501 to 868 s each on 16 vCPUs (AMD EPYC, Intel Xeon)."]}